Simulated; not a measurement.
{"formula": "Fe5Al3", "space_group": "Cmmm", "property": "magnetic ground state among collinear orders", "method": {"name": "r²SCAN", "program": "dft", "known_error": "On metals of V to Ni other than oxides and halides in our tests, it told rightly whether a magnet has a net moment or is an antiferromagnet in 82 of 96, made strong magnets' net moments 14% too large on average, and gave moments to 13 of 22 that have no magnetic order. Its competing phases and elements may have used any of our builds. Put on one zero, their energies agreed within 0.13 meV per atom in nine of ten, but about one magnetic run in fifty ended in another state."}, "notes": ["The moments are spins alone, and a site's is that within a sphere whose radius is about 0.4 of its atom's shortest bond.", "A label such as Fe1 counts that element's sites, in the structure's order.", "Moments that are too large can reverse the polarisation's sign, as they do in iron.", "r²SCAN puts the magnetic metals Cr, Fe and Co too low in energy beside many of their compounds, so one that has been made can seem unstable, most of all where that element is among its competing phases.", "In our tests r²SCAN made most magnetic metals' net moments too large, a few by over half. A weak moment can be several times too large, and even a large one may not be real."], "caution": "Some of these results are doubtful; see the notes after them.", "values": {"magnetic_order": "ferromagnetic", "kind_of_order_is_decided_in_this_method": true, "net_moment_μB_per_formula_unit": 11.94, "magnetisation_T": 1.39, "site_moments_μB": {"Fe1": 2.79, "Fe2": 2.5, "Fe3": 2.47, "Al1": -0.11, "Al2": -0.09}, "spin_polarisation_at_fermi_level_percent": -48, "list_of_orders": [{"order": "parallel spins", "energy_meV_per_magnetic_atom": 0}, {"order": "spins opposed in none of the Fe1–Fe2 pairs at 2.55 Å, half of the Fe1–Fe3 pairs at 2.56 Å and none of the Fe3–Fe3 pairs at 2.63 Å", "energy_meV_per_magnetic_atom": 38}, {"order": "spins opposed in half of the Fe1–Fe2 pairs at 2.55 Å, none of the Fe1–Fe3 pairs at 2.56 Å and none of the Fe3–Fe3 pairs at 2.63 Å", "energy_meV_per_magnetic_atom": 38}, {"order": "spins opposed in all of the Fe1–Fe2 pairs at 2.55 Å, none of the Fe1–Fe3 pairs at 2.56 Å and none of the Fe3–Fe3 pairs at 2.63 Å", "energy_meV_per_magnetic_atom": 101}]}, "structure": {"cell": {"a": 5.395, "b": 8.638, "c": 4.305}, "sites": [["Fe", "2a", 0, 0, 0], ["Fe", "4e", 0.25, 0.25, 0], ["Fe", "4h", 0.2557, 0, 0.5], ["Al", "2b", 0.5, 0, 0], ["Al", "4j", 0, 0.2426, 0.5]], "relaxed_in": "r²SCAN", "starting_structure": "a calculated one from the Alexandria database"}, "ground_state": {"method": "r²SCAN", "program": "dft", "energy_above_hull_meV_per_atom": 82}, "notes_on_the_results": {"notes": ["By their coarse meshes of k-points, the list's energies can be several meV off.", "The polarisation is averaged over about 0.1 eV, and is negative since it favours the minority spin.", "In a separate calculation of its elastic constants at 0 K, a strain lowered the structure's energy, so it came out mechanically unstable. These values are for it undistorted.", "The search of magnetic orders also led to another form, with space group Cmmm and 12.61 Å³ per atom, which is 33 meV per atom lower. That form is ferromagnetic, with moments of up to 2.76 μB within atomic spheres.", "Another structure of this formula, one built by analogy with a form of Ni₅Al₃, in space group Cmmm too, with much the same sites, lies 33 meV per atom below the crystal.", "This is the lowest state, but for one that is told of below, found from 19 collinear starts. The list's distances and energies, per Fe, are from rougher runs with fewer k-points, on the structure relaxed from parallel spins. With the two compared states relaxed and with the full k-points, the best other state (spins opposed in half of the Fe1–Fe2 pairs at 2.55 Å, half of Fe1–Fe3 at 2.56 Å and all of Fe3–Fe3 at 2.63 Å) lies 6.3 meV per Fe higher. That state (spins opposed in half of the Fe1–Fe2 pairs at 2.55 Å, half of Fe1–Fe3 at 2.56 Å and all of Fe3–Fe3 at 2.63 Å) ends in a cell of another shape, which differs from this one by a strain of up to 28%, so the difference isn't a coupling of the spins alone. The list leaves out further states, from +73 up.", "A start with parallel spins that is relaxed from the best other state's structure ends in another form, 33 meV per atom below the one whose results are given here. So the difference between the orders holds a change of structure, and isn't only a coupling of the spins."]}}